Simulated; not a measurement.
{"formula": "Sr3Ca5Mn7FeO24", "space_group": "Cm", "property": "relaxed structure and formation energy", "method": {"name": "r²SCAN+U (U = 1.7 eV on Mn and 2.5 eV on Fe)", "program": "dft", "known_error": "On oxides and halides with a U in our tests, it missed measured formation enthalpies by 0.03 eV per atom and volumes by 1% on average. Its competing phases and elements may have used any of our builds. Put on one zero, their energies agreed within 0.13 meV per atom in nine of ten, but about one magnetic run in fifty ended in another state."}, "notes": ["A learned potential took the relaxation's first steps, and DFT finished it. No distortion of lower symmetry was looked for, except any that an order of spins or orbitals brings, so the crystal may be unstable against one.", "The hull is built from a list of measured and predicted phases of these elements, in the same method. Most of those were relaxed by a learned potential and then loosely by DFT, which in a few left the potential's cell as it was.", "The energies of the metals with a U, and of O₂, F₂ and Cl₂, each have a shift that is fitted to measured formation enthalpies.", "The states at the Fermi level are averaged over about 0.1 eV.", "A label such as Sr1 counts that element's sites, in the structure's order.", "The formation energy is relative to fcc Sr (ferromagnetic in r²SCAN, unlike the real metal; the moments lower that metal by about 8 meV per Sr atom), fcc Ca, Mn's fitted energy, Fe's fitted energy and O₂'s fitted energy.", "r²SCAN+U can choose the wrong magnetic order, or give one to a crystal that really has none."], "caution": "Some of these results are doubtful; see the notes after them.", "values": {"formation_energy_eV_per_atom": -2.471, "energy_above_hull_meV_per_atom": 43, "band_gap_eV": 0.0, "states_at_fermi_level_per_eV_per_atom": 0.05, "unenhanced_sommerfeld_coefficient_mJ_per_K2_per_mol_of_atoms": 0.11, "density_g_per_cm3": 5.01, "volume_Å3_per_atom": 10.67, "magnetic_order": "ferrimagnetic", "kind_of_order_is_decided_in_this_method": false, "net_moment_μB_per_formula_unit": 7.02, "dimensions_of_bonding": 3, "is_polar": true, "nearest_neighbours_Å": {"Mn–O": 1.87, "Fe–O": 1.88, "Ca–O": 2.34, "Sr–O": 2.53}, "neighbours": {"Sr1": "12 O (8 at 2.56 to 2.57 and 4 at 2.95 to 3.00 Å) [SrO₁₂ cuboctahedron]", "Sr2": "12 O at 2.53 to 2.87 Å [SrO₁₂ cuboctahedron]", "Ca1": "12 O (4 at 2.34 to 2.36 and 8 at 2.69 to 2.88 Å) [CaO₁₂ cuboctahedron]", "Ca2": "12 O (4 at 2.36 to 2.38 and 8 at 2.68 to 3.04 Å) [distorted CaO₁₂ cuboctahedron]", "Ca3": "12 O (8 at 2.46 to 2.50 and 4 at 2.97 to 3.00 Å) [distorted CaO₁₂ cuboctahedron]", "Ca4": "12 O at 2.45 to 2.77 Å [CaO₁₂ cuboctahedron]", "Mn1, Mn2, Mn3, Mn4 and Mn5": "6 O at 1.87 to 1.95 Å [MnO₆ octahedron]", "Fe": "6 O at 1.88 to 1.94 Å [FeO₆ octahedron]", "O1": "1 Mn at 1.87 Å, 1 Fe at 1.88 Å (Mn–O–Fe 161°) and 4 Ca (1 at 2.36, 2 at 2.69 and 1 at 2.97 Å)", "O2": "1 Mn at 1.90 Å, 1 Fe at 1.94 Å (Mn–O–Fe 163°), 1 Ca at 2.38 Å and 3 Sr (2 at 2.68 and 1 at 2.95 Å)", "O3 and O5": "2 Mn at 1.91 to 1.95 Å (161 to 162° apart), 1 Ca at 2.36 Å and 3 Sr at 2.67 to 3.00 Å", "O4": "2 Mn at 1.87 and 1.89 Å (159° apart) and 3 Ca (1 at 2.34 and 2 at 2.68 Å)", "O6, O10 and O12": "2 Mn at 1.89 to 1.91 Å (167 to 170° apart), 2 Sr at 2.53 to 2.56 Å and 2 Ca at 2.69 to 2.88 Å", "O7": "2 Mn at 1.90 and 1.91 Å (166° apart), 3 Ca (2 at 2.49 and 1 at 2.71 Å) and 1 Sr at 2.87 Å", "O8": "1 Mn at 1.88 Å, 1 Fe at 1.90 Å (Mn–O–Fe 169°), 2 Sr at 2.55 and 2.57 Å and 2 Ca at 2.75 and 2.86 Å", "O9 and O11": "2 Mn at 1.89 Å (163 to 165° apart), 3 Ca (2 at 2.45 to 2.47 and 1 at 3.01 to 3.04 Å) and 1 Sr at 2.84 to 2.86 Å", "O13": "1 Mn at 1.89 Å, 1 Fe at 1.91 Å (Mn–O–Fe 167°), 3 Ca (2 at 2.50 and 1 at 2.68 Å) and 1 Sr at 2.86 Å", "O14": "2 Mn at 1.87 and 1.89 Å (160° apart) and 4 Ca (1 at 2.35 and 3 at 2.65 to 2.98 Å)"}, "shortest_distances_of_other_pairs_Å": {"Ca–Fe": 3.17, "Ca–Mn": 3.18, "Sr–Mn": 3.26, "Sr–Fe": 3.27, "Ca–Ca": 3.59, "Sr–Ca": 3.65, "Mn–Mn": 3.7, "Mn–Fe": 3.7, "Sr–Sr": 3.77}, "lowest_mixture_of_other_formulas": [{"formula": "Ca2Mn3O8", "space_group": "C2/m", "share_of_atoms": 0.406, "formation_energy_eV_per_atom": -2.432, "structure_is_from": "the Materials Project"}, {"formula": "SrMnO3", "space_group": "C222_1", "share_of_atoms": 0.25, "formation_energy_eV_per_atom": -2.551, "structure_is_from": "the Materials Project"}, {"formula": "Ca2MnO4", "space_group": "I4_1/acd", "share_of_atoms": 0.219, "formation_energy_eV_per_atom": -2.784, "structure_is_from": "the Materials Project"}, {"formula": "SrFeO3", "space_group": "Pm-3m", "share_of_atoms": 0.125, "formation_energy_eV_per_atom": -2.236, "structure_is_from": "the Materials Project"}], "energy_above_that_mixture_meV_per_atom": 43}, "structure": {"cell": {"a": 10.665, "b": 10.663, "c": 7.504, "beta": 90}, "sites": [["Sr", "2a", 0, 0, 0], ["Sr", "4b", 0.2493, 0.2502, 0.9977], ["Ca", "2a", 0.0002, 0, 0.513], ["Ca", "2a", 0.4987, 0, 0.0243], ["Ca", "2a", 0.4993, 0, 0.5026], ["Ca", "4b", 0.2503, 0.2505, 0.4988], ["Mn", "2a", 0.2512, 0, 0.7467], ["Mn", "2a", 0.7479, 0, 0.7467], ["Mn", "2a", 0.7498, 0, 0.2542], ["Mn", "4b", 0.4995, 0.2485, 0.7466], ["Mn", "4b", 0.4992, 0.2504, 0.2539], ["Fe", "2a", 0.2489, 0, 0.2536], ["O", "2a", 0.2211, 0, 0.5005], ["O", "2a", 0.2768, 0, 0.9977], ["O", "2a", 0.7188, 0, 0.9983], ["O", "2a", 0.7809, 0, 0.4988], ["O", "4b", 0.0005, 0.279, 0.9982], ["O", "4b", 0.1246, 0.1256, 0.7685], ["O", "4b", 0.1239, 0.3758, 0.2848], ["O", "4b", 0.1257, 0.1275, 0.2297], ["O", "4b", 0.1256, 0.3739, 0.7095], ["O", "4b", 0.3727, 0.3735, 0.2258], ["O", "4b", 0.3737, 0.1259, 0.7129], ["O", "4b", 0.3739, 0.3747, 0.7716], ["O", "4b", 0.3763, 0.1244, 0.2816], ["O", "4b", 0.4969, 0.2799, 0.4992]], "relaxed_in": "r²SCAN+U (U = 1.7 eV on Mn and 2.5 eV on Fe)", "before_relaxation": {"source": "a calculated one from the Alexandria database", "space_group": "Cm", "cell": {"a": 10.875, "b": 10.875, "c": 7.673, "beta": 90.01}, "sites": [["Sr", "2a", 0, 0, 0], ["Sr", "4b", 0.2483, 0.2488, 0.9924], ["Ca", "2a", 0.0009, 0, 0.5394], ["Ca", "2a", 0.4964, 0, 0.0473], ["Ca", "2a", 0.4975, 0, 0.4994], ["Ca", "4b", 0.2535, 0.2523, 0.4915], ["Mn", "2a", 0.2521, 0, 0.7445], ["Mn", "2a", 0.7448, 0, 0.746], ["Mn", "2a", 0.7513, 0, 0.252], ["Mn", "4b", 0.499, 0.2461, 0.7452], ["Mn", "4b", 0.4989, 0.2522, 0.2534], ["Fe", "2a", 0.2466, 0, 0.2528], ["O", "2a", 0.2149, 0, 0.499], ["O", "2a", 0.2809, 0, 0.9919], ["O", "2a", 0.7095, 0, 0.9934], ["O", "2a", 0.788, 0, 0.4942], ["O", "4b", 0.0004, 0.2865, 0.993], ["O", "4b", 0.1218, 0.1245, 0.7722], ["O", "4b", 0.1222, 0.3762, 0.2904], ["O", "4b", 0.1258, 0.1299, 0.2193], ["O", "4b", 0.1261, 0.3719, 0.6924], ["O", "4b", 0.3692, 0.3713, 0.2097], ["O", "4b", 0.3711, 0.1274, 0.6975], ["O", "4b", 0.3733, 0.3756, 0.7764], ["O", "4b", 0.3769, 0.1243, 0.2815], ["O", "4b", 0.4903, 0.2875, 0.4953]]}}, "notes_on_the_results": {"notes": ["Through its 12 O, Sr1 shares faces with 4 Sr, 2 Ca, 7 Mn and 1 Fe, and corners with 12 Ca. Through its 12 O, Sr2 shares faces with 2 Sr, 4 Ca, 7 Mn and 1 Fe, and corners with 4 Sr and 8 Ca. Through its 12 O, each Ca shares faces with 0 to 4 Sr, 2 to 6 Ca, 7 Mn and 1 Fe, and corners with 4 to 8 Sr and 4 to 8 Ca. Through their 6 O, Mn1 and Mn5 each share faces with 3 Sr and 5 Ca, and corners with 4 Mn (Mn–O–Mn 160 to 170°) and 2 Fe. Through their 6 O, Mn2 to Mn4 each share faces with 3 Sr and 5 Ca, and corners with 6 Mn (Mn–O–Mn 159 to 170°). Through its 6 O, Fe shares faces with 3 Sr and 5 Ca, and corners with 6 Mn.", "No other structure of this formula was found to lie lower.", "The magnetic order is undecided, since the lowest states are too close to rank with confidence.", "Occupations of the d shells' natural orbitals, out of 1 for each spin, with U = 2.5 eV on Fe and 1.7 eV on Mn: Mn1, majority 0.99 × 3, 0.52, 0.45 and minority 0.30, 0.29, 0.16, 0.15 × 2; Mn2, majority 0.99 × 3, 0.46 × 2 and minority 0.31 × 2, 0.16 × 2, 0.15; Mn3, majority 0.99 × 3, 0.46, 0.45 and minority 0.31 × 2, 0.17, 0.16 × 2; Mn4, majority 0.99 × 3, 0.46, 0.45 and minority 0.32, 0.31, 0.16 × 2, 0.15. Other sites are left out.", "The electrons with a U may settle in several states, and this is the lowest that a search found in this cell.", "The crystal comes out as a metal with its U, which suits insulators: a U favours moments, and an order of charges or orbitals that would open a gap can be missed."]}, "run_times": {"relaxation_and_ground_state": ["The learned potential PET-OMat, first guess at the structure, which DFT may not use (40 atoms): 7 s on 4 vCPUs (AMD EPYC).", "r²SCAN+U single point, 80 runs: from 13 s (40 atoms, 18 k-points, spin-polarised, light settings) to 3.8 min (80 atoms, 100 k-points, spin-polarised) on 16 vCPUs, summing to 61 min.", "r²SCAN+U search for the lowest filling of the orbitals, 2 runs (40 atoms, 8 k-points, spin-polarised, light settings): 47 s to 4.0 min each on 4 vCPUs.", "r²SCAN+U relaxation, 3 runs (spin-polarised, 6 steps): from 2.4 min (40 atoms, 96 k-points) to 3.4 min (80 atoms, 50 k-points) on 16 vCPUs, summing to 8.6 min.", "r²SCAN+U single point with band energies, 2 runs (40 atoms, 200 k-points, spin-polarised): 3.1 min (bands at 33 k-points) and 4.6 min (bands at 162 k-points) on 16 vCPUs (AMD EPYC).", "Together these used 21 vCPU-hours."]}}